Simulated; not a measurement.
{"formula": "HfNb4Sb4", "space_group": "I4/m", "property": "plasma frequency and Fermi velocity", "method": {"name": "r²SCAN", "program": "The DFT code and BoltzTraP2 26.3.1", "known_error": "In our tests on 28 metals, its plasma frequencies missed the measured ones by 13% in the median and were mostly too high, most of all in the magnets Fe and FeSn, at 1.7 and 2.6 times the measured."}, "notes": ["BoltzTraP2 interpolated the bands from 1076 irreducible k-points. The sums over the Fermi surface are at 300 K, without spin–orbit coupling. The plasma frequency is Drude's, unscreened. All electrons are taken to have one mean free path λ, which isn't calculated. Correlations that make electrons heavier are left out."], "structure": {"cell": {"a": 10.485, "c": 3.577}, "sites": [["Hf", "2a", 0, 0, 0], ["Nb", "8h", 0.3064, 0.3655, 0], ["Sb", "8h", 0.0505, 0.2899, 0]], "relaxed_in": "r²SCAN", "starting_structure": "a calculated one, made by putting other elements into a structure from the Materials Project or the Crystallography Open Database and relaxing it with the learned potential PET-OMat"}, "values": {"plasma_frequency_eV": 2.67, "rms_fermi_velocity_1e5_m_per_s": 3.67, "resistivity_times_mean_free_path_1e-16_ohm_m2": 26.9, "lowest_plasma_frequency_eV": 2.09, "highest_plasma_frequency_eV": 3.55, "resistivity_times_mean_free_path_along_best_axis_1e-16_ohm_m2": 16.3, "resistivity_times_mean_free_path_along_worst_axis_1e-16_ohm_m2": 39.9}, "ground_state": {"method": "r²SCAN", "program": "dft", "energy_above_hull_meV_per_atom": 52, "magnetic_order": "none"}, "notes_on_the_results": {"notes": ["The plasma frequency is 2.09 eV in the ab plane and 3.55 along c, with a root mean square of 2.67. On their own k-mesh, these sums have 0.44 states per eV and atom at the Fermi level.", "The resistivity times λ is 39.9 × 10⁻¹⁶ Ω m² in the ab plane and 16.3 along c, with a harmonic mean of 26.9."]}, "run_times": {"this_property": ["r²SCAN single point with band energies (9 atoms, 324 k-points, bands at 56 k-points): 18 s on 4 vCPUs (AMD EPYC).", "r²SCAN single point with band energies, 6 runs (9 atoms, 324 k-points): from 12 s (bands at 143 k-points) to 24 s (bands at 1,076 k-points) on 16 vCPUs, summing to 1.9 min.", "BoltzTraP2, band interpolation and Boltzmann transport, 4 runs (9 atoms, 6 bands): from 3 s (56 irreducible k-points) to 9 s (1,076 irreducible k-points) on 4 vCPUs (AMD EPYC), summing to 19 s.", "Together these used 33 vCPU-minutes."]}}